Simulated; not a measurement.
{"material": "amorphous Al₀.₉Ge₀.₁O₁.₅₅ on SiGe₃", "family": "amorphous insulators on silicon, germanium and other cubic channels", "design": {"channel": "SiGe3", "host": "Al", "guest": "Ge", "share": 0.1, "nitrogen": 0}, "what": "one periodic stack of amorphous Al₀.₉Ge₀.₁O₁.₅₅ and SiGe₃(001), with two interfaces", "formula": "Al52Ge70O106Si24", "method": "A stack is periodic, with two abrupt interfaces on SiGe₃(001), and has no native oxide, interlayer, hydrogen or fixed charge. The insulator has just enough extra anions to take the electrons of the faces' cut bonds. The channel is an unstrained, ordered cell of eight atoms, and not a random alloy. The insulator was melted and quenched between the faces by the learned potential PET-MAD, with every mass set to 25 u, under restraints that keep the channel whole, its back bonds free of anions, the anions apart and the film unpolarised. Then r²SCAN relaxed it for up to about eight steps at one k-point, with the channel's inner planes held, and lined up the two sides by the potentials at their atoms. The insulator's edges are medians over 6 cells of the glass alone, which PET-MAD quenched and r²SCAN relaxed. They are from PBE0 with 1/ε∞ of exact exchange, in one snapshot of PET-MAD's zero-point and 300 K vibrations. The channel's edges are HSE06's at r²SCAN's lattice, with the valence edge raised as spin–orbit coupling raises r²SCAN's. The code is our DFT code, but for the channel's lattice and spin–orbit shift and the glass's ε∞, which are VASP's.", "check_against_measurements": {"summary": "This method failed its check, against internal photoemission from one group on 12 channels and photoemission from seven groups on silicon. Between channels, a change in the insulator's conduction edge over the channel's valence edge was 0.68 eV off (root mean square), where 0.5 was allowed and predicting no change gives 0.70. A change of insulator was 0.69 eV off for electrons, against 0.64, and 0.87 for holes, against 0.92. Without silica, both were about twice as far off as predicting no change. Against internal photoemission, the conduction edges of insulators other than silica lay 0.5 eV too low on silicon, on average, and 0.5 eV too high on germanium. Barriers for holes were 0.7 eV too high on average, and Al₂O₃'s and HfO₂'s on silicon 0.9 to 2.3 eV too high. Nine of the alloy channels weren't compared, SiGe among them. The channel's gap, which the barrier for electrons subtracts, is unchecked, as are the density, the permittivity and the bonds.", "properties": {}}, "caveats": ["The potential feels no long-range field, and it sets where the ions near the interface end up, and so the interface's dipole. Melting eight pairs again in r²SCAN moved their mean barriers by up to 0.7 eV, and the standard errors leave that out.", "A stack has a gap if r²SCAN gives it over 0.3 eV at its one k-point. The others are averaged in, and the mean is unsound if they are the majority.", "By our own rule, a cell is partly crystallised if its cations' strongest Bragg peak is over half a perfect crystal's. Glassy ones have 0.15 to 0.4 of it, and some lie between.", "The hybrid's gaps of these glasses can miss those of real films by about 2 eV either way. Silica's is 9.9 eV against a measured 8.9 (Afanas'ev and Stesmans, 2000)."], "this_stack": {"electron_barrier_ev": 1.796, "hole_barrier_ev": 4.396, "r2scan_gap_at_one_k_point_ev": 1.123}, "mean_of_all_stacks": {"electron_barrier_ev": 2.319, "hole_barrier_ev": 3.873, "percent_with_a_gap": 70.0}, "partly_crystallised": false, "strongest_bragg_peak_of_the_cations": 0.174, "mean_atom_of_the_channel_faces": {"bonds_to_insulator_anions": 2.0, "bonds_to_insulator_cations": 0.062, "bonds_along_the_face": 0.0, "share_with_under_four_bonds": 0.0}, "largest_force_left_ev_angstrom": 0.035, "quench_ps": 13.8, "structure_from_learned_potential": {"lattice_angstrom": [[11.229, 0.0, 0.0], [0.0, 11.229, 0.0], [0.0, 0.0, 32.371]], "sites_fractional": [["Ge", 0.9936, 0.9384, 0.4402], ["Ge", 0.2424, 0.2672, 0.4354], ["Ge", 0.0336, 0.5167, 0.4365], ["Ge", 0.2405, 0.7359, 0.4254], ["Ge", 0.5329, 0.0197, 0.4343], ["Ge", 0.7414, 0.2404, 0.4276], ["Ge", 0.4737, 0.4764, 0.4192], ["Ge", 0.7587, 0.749, 0.4346], ["Ge", 0.3678, 0.1191, 0.3954], ["Ge", 0.3703, 0.6237, 0.3809], ["Ge", 0.8885, 0.1082, 0.3962], ["Ge", 0.8753, 0.6117, 0.393], ["Si", 0.1253, 0.3799, 0.3876], ["Si", 0.1233, 0.8711, 0.3857], ["Si", 0.6241, 0.3653, 0.3837], ["Si", 0.6356, 0.8762, 0.3904], ["Si", 0.2483, 0.9997, 0.3481], ["Si", 0.244, 0.4959, 0.3436], ["Si", 0.7553, 0.0005, 0.3485], ["Si", 0.7492, 0.4971, 0.3474], ["Ge", 0.9989, 0.2468, 0.3494], ["Ge", 0.9949, 0.7426, 0.347], ["Ge", 0.4903, 0.2417, 0.3467], ["Ge", 0.5068, 0.7573, 0.3467], ["Ge", 0.1264, 0.1236, 0.3035], ["Ge", 0.3736, 0.3764, 0.3035], ["Ge", 0.1264, 0.6236, 0.3035], ["Ge", 0.3736, 0.8764, 0.3035], ["Ge", 0.6264, 0.1236, 0.3035], ["Ge", 0.8736, 0.3764, 0.3035], ["Ge", 0.6264, 0.6236, 0.3035], ["Ge", 0.8736, 0.8764, 0.3035], ["Ge", 0.0014, 0.9986, 0.2592], ["Ge", 0.2486, 0.2514, 0.2592], ["Ge", 0.0014, 0.4986, 0.2592], ["Ge", 0.2486, 0.7514, 0.2592], ["Ge", 0.5014, 0.9986, 0.2592], ["Ge", 0.7486, 0.2514, 0.2592], ["Ge", 0.5014, 0.4986, 0.2592], ["Ge", 0.7486, 0.7514, 0.2592], ["Ge", 0.3736, 0.1236, 0.2158], ["Ge", 0.3736, 0.6236, 0.2158], ["Ge", 0.8736, 0.1236, 0.2158], ["Ge", 0.8736, 0.6236, 0.2158], ["Si", 0.1264, 0.3764, 0.2158], ["Si", 0.1264, 0.8764, 0.2158], ["Si", 0.6264, 0.3764, 0.2158], ["Si", 0.6264, 0.8764, 0.2158], ["Si", 0.2486, 0.9986, 0.1734], ["Si", 0.2486, 0.4986, 0.1734], ["Si", 0.7486, 0.9986, 0.1734], ["Si", 0.7486, 0.4986, 0.1734], ["Ge", 0.0014, 0.2514, 0.1734], ["Ge", 0.0014, 0.7514, 0.1734], ["Ge", 0.5014, 0.2514, 0.1734], ["Ge", 0.5014, 0.7514, 0.1734], ["Ge", 0.1264, 0.1236, 0.1301], ["Ge", 0.3736, 0.3764, 0.1301], ["Ge", 0.1264, 0.6236, 0.1301], ["Ge", 0.3736, 0.8764, 0.1301], ["Ge", 0.6264, 0.1236, 0.1301], ["Ge", 0.8736, 0.3764, 0.1301], ["Ge", 0.6264, 0.6236, 0.1301], ["Ge", 0.8736, 0.8764, 0.1301], ["Ge", 0.0068, 0.9958, 0.0832], ["Ge", 0.2497, 0.2487, 0.0852], ["Ge", 0.9978, 0.5041, 0.0885], ["Ge", 0.2492, 0.7539, 0.0854], ["Ge", 0.5, 0.0057, 0.0835], ["Ge", 0.7453, 0.2538, 0.0848], ["Ge", 0.5025, 0.5048, 0.0861], ["Ge", 0.7487, 0.7546, 0.0823], ["Ge", 0.3772, 0.1347, 0.0372], ["Ge", 0.3793, 0.6327, 0.0431], ["Ge", 0.8821, 0.133, 0.0438], ["Ge", 0.8842, 0.6235, 0.0409], ["Si", 0.1292, 0.3884, 0.0488], ["Si", 0.1369, 0.873, 0.0372], ["Si", 0.6296, 0.3915, 0.042], ["Si", 0.6276, 0.8899, 0.039], ["Si", 0.2801, 0.9831, 0.9961], ["Si", 0.2514, 0.504, 0.0062], ["Si", 0.7738, 0.003, 0.0013], ["Si", 0.7792, 0.4834, 0.9991], ["Ge", 0.9918, 0.2873, 0.0045], ["Ge", 0.0493, 0.7019, 0.9953], ["Ge", 0.4685, 0.3137, 0.9982], ["Ge", 0.4844, 0.7735, 0.9967], ["Al", 0.8975, 0.7857, 0.7109], ["Al", 0.3306, 0.5776, 0.8491], ["Al", 0.1739, 0.2789, 0.6965], ["Al", 0.4004, 0.7503, 0.7717], ["O", 0.5247, 0.795, 0.6731], ["O", 0.5353, 0.2246, 0.8675], ["Al", 0.6547, 0.3136, 0.654], ["O", 0.726, 0.5557, 0.9609], ["O", 0.6306, 0.5563, 0.5963], ["O", 0.9715, 0.5741, 0.8308], ["O", 0.9355, 0.2945, 0.5336], ["O", 0.1479, 0.3014, 0.7527], ["Al", 0.7709, 0.588, 0.5742], ["Al", 0.6244, 0.0794, 0.5131], ["O", 0.6913, 0.2436, 0.5273], ["O", 0.021, 0.2545, 0.6926], ["O", 0.5995, 0.3789, 0.7562], ["O", 0.4103, 0.0643, 0.7403], ["O", 0.0223, 0.5137, 0.6751], ["O", 0.5118, 0.9867, 0.4852], ["Al", 0.6947, 0.8915, 0.5717], ["O", 0.8931, 0.5434, 0.6012], ["O", 0.2847, 0.17, 0.6798], ["O", 0.7274, 0.0095, 0.7947], ["Al", 0.2698, 0.059, 0.6375], ["Al", 0.3609, 0.6922, 0.5151], ["Al", 0.1699, 0.7445, 0.8749], ["Al", 0.3634, 0.1347, 0.5442], ["O", 0.4283, 0.0243, 0.6493], ["Al", 0.214, 0.0057, 0.904], ["Al", 0.4603, 0.972, 0.7774], ["O", 0.0856, 0.9243, 0.483], ["O", 0.9068, 0.9514, 0.9062], ["Al", 0.472, 0.3263, 0.9029], ["O", 0.0737, 0.7824, 0.8314], ["O", 0.7959, 0.4075, 0.6641], ["Al", 0.4063, 0.1433, 0.8524], ["O", 0.5193, 0.1287, 0.5517], ["Ge", 0.8825, 0.5461, 0.6546], ["O", 0.5305, 0.8394, 0.7604], ["O", 0.7755, 0.4353, 0.8179], ["Ge", 0.0383, 0.6694, 0.7938], ["O", 0.5457, 0.431, 0.5262], ["O", 0.6877, 0.6721, 0.4728], ["O", 0.7048, 0.9743, 0.619], ["Al", 0.7311, 0.3452, 0.7775], ["Al", 0.2197, 0.8968, 0.5073], ["O", 0.3071, 0.5418, 0.5181], ["O", 0.1616, 0.2545, 0.4808], ["O", 0.8613, 0.8908, 0.991], ["O", 0.7459, 0.0764, 0.9592], ["O", 0.8802, 0.199, 0.8854], ["Al", 0.874, 0.2903, 0.6903], ["Al", 0.9944, 0.2636, 0.7613], ["O", 0.352, 0.0017, 0.8764], ["O", 0.5377, 0.3152, 0.9498], ["O", 0.6406, 0.1381, 0.454], ["Al", 0.0429, 0.4896, 0.8724], ["Al", 0.7126, 0.8693, 0.8718], ["O", 0.7443, 0.7868, 0.9183], ["O", 0.25, 0.6127, 0.6773], ["Al", 0.8084, 0.0795, 0.9108], ["O", 0.0642, 0.7909, 0.6977], ["O", 0.3565, 0.8746, 0.8035], ["O", 0.2638, 0.461, 0.8158], ["O", 0.2847, 0.0211, 0.524], ["O", 0.1346, 0.3626, 0.8834], ["O", 0.7705, 0.1881, 0.6672], ["Al", 0.8797, 0.8336, 0.9423], ["Al", 0.9797, 0.8926, 0.8591], ["O", 0.1331, 0.6383, 0.4451], ["Al", 0.5019, 0.3741, 0.7166], ["O", 0.3822, 0.2847, 0.5276], ["O", 0.5501, 0.4439, 0.671], ["O", 0.3145, 0.2417, 0.8207], ["O", 0.1698, 0.6519, 0.7671], ["Ge", 0.1906, 0.7594, 0.5988], ["O", 0.2295, 0.0491, 0.9547], ["O", 0.3554, 0.3631, 0.7318], ["Al", 0.6509, 0.1111, 0.8321], ["O", 0.5825, 0.3261, 0.6057], ["O", 0.0737, 0.2537, 0.9602], ["Al", 0.2561, 0.3087, 0.6024], ["Al", 0.1858, 0.7057, 0.7159], ["O", 0.5413, 0.8546, 0.5912], ["Al", 0.6565, 0.6552, 0.9291], ["O", 0.1987, 0.3665, 0.6496], ["Al", 0.2779, 0.3564, 0.8586], ["O", 0.7996, 0.3523, 0.4602], ["O", 0.3672, 0.3736, 0.4474], ["O", 0.7245, 0.9776, 0.5301], ["O", 0.6351, 0.9825, 0.6912], ["Al", 0.2534, 0.501, 0.566], ["O", 0.9837, 0.2792, 0.8191], ["O", 0.3372, 0.7545, 0.7225], ["O", 0.3269, 0.7372, 0.8702], ["O", 0.2467, 0.7748, 0.5463], ["O", 0.948, 0.1186, 0.7521], ["O", 0.9201, 0.8807, 0.7652], ["O", 0.0503, 0.8104, 0.6085], ["O", 0.3986, 0.4542, 0.878], ["Al", 0.0383, 0.8957, 0.6551], ["Al", 0.0086, 0.1624, 0.8547], ["O", 0.5049, 0.0585, 0.8186], ["O", 0.8564, 0.3321, 0.7439], ["O", 0.7457, 0.7902, 0.734], ["O", 0.1638, 0.3716, 0.5613], ["Ge", 0.4341, 0.1227, 0.693], ["O", 0.325, 0.2485, 0.9006], ["O", 0.2922, 0.8182, 0.6339], ["O", 0.1257, 0.8839, 0.8926], ["O", 0.5398, 0.2335, 0.689], ["Al", 0.77, 0.0266, 0.665], ["O", 0.9204, 0.6728, 0.7593], ["Al", 0.2805, 0.3449, 0.7779], ["O", 0.9757, 0.0271, 0.8299], ["Ge", 0.8029, 0.3496, 0.5155], ["O", 0.5059, 0.6741, 0.5336], ["Al", 0.1561, 0.5195, 0.6499], ["O", 0.4455, 0.639, 0.8106], ["O", 0.9943, 0.73, 0.944], ["O", 0.761, 0.503, 0.5266], ["O", 0.6601, 0.5939, 0.8776], ["O", 0.8754, 0.3832, 0.9846], ["O", 0.1619, 0.5907, 0.9791], ["O", 0.7204, 0.6605, 0.8084], ["O", 0.3636, 0.4254, 0.5962], ["O", 0.8905, 0.451, 0.8825], ["O", 0.5246, 0.7099, 0.949], ["Al", 0.804, 0.5599, 0.8463], ["Al", 0.171, 0.2468, 0.9209], ["Al", 0.0736, 0.3415, 0.5154], ["O", 0.0296, 0.4669, 0.4868], ["Al", 0.5068, 0.4795, 0.6193], ["O", 0.3079, 0.7887, 0.4737], ["O", 0.1766, 0.5963, 0.5996], ["O", 0.6965, 0.0258, 0.8766], ["Al", 0.41, 0.8652, 0.8554], ["Al", 0.5548, 0.2888, 0.5533], ["O", 0.7239, 0.7369, 0.5689], ["Ge", 0.879, 0.0196, 0.7832], ["Al", 0.6098, 0.5707, 0.505], ["Al", 0.8079, 0.7725, 0.7843], ["O", 0.8401, 0.6813, 0.6734], ["O", 0.1303, 0.1281, 0.8857], ["Al", 0.5574, 0.9256, 0.6403], ["O", 0.8925, 0.9292, 0.6757], ["O", 0.4417, 0.6323, 0.6214], ["O", 0.8381, 0.8264, 0.8406], ["O", 0.1307, 0.0127, 0.6459], ["Al", 0.5567, 0.6977, 0.5865], ["O", 0.3368, 0.4074, 0.9816], ["O", 0.2909, 0.1595, 0.5949], ["O", 0.3743, 0.8824, 0.9794], ["O", 0.742, 0.2296, 0.8172], ["Al", 0.3825, 0.7168, 0.6644], ["Al", 0.5869, 0.6673, 0.8352], ["O", 0.8697, 0.85, 0.4533], ["Al", 0.4068, 0.4205, 0.5007], ["O", 0.5656, 0.8173, 0.8556], ["Al", 0.8445, 0.3223, 0.8494], ["Al", 0.6148, 0.8419, 0.7149], ["O", 0.4881, 0.5472, 0.4673], ["O", 0.1684, 0.5897, 0.8755]]}, "structure_after_r2scan": {"lattice_angstrom": [[11.229, 0.0, 0.0], [0.0, 11.229, 0.0], [0.0, 0.0, 32.371]], "sites_fractional": [["Ge", 0.9912, 0.9389, 0.4395], ["Ge", 0.2423, 0.2679, 0.4345], ["Ge", 0.0317, 0.5185, 0.4359], ["Ge", 0.2367, 0.7339, 0.4255], ["Ge", 0.5285, 0.0218, 0.4351], ["Ge", 0.7376, 0.2395, 0.4275], ["Ge", 0.4735, 0.4743, 0.4194], ["Ge", 0.7564, 0.7527, 0.4357], ["Ge", 0.3652, 0.1186, 0.3957], ["Ge", 0.3704, 0.6233, 0.382], ["Ge", 0.8873, 0.1098, 0.3971], ["Ge", 0.8714, 0.6136, 0.3942], ["Si", 0.1257, 0.3823, 0.3878], ["Si", 0.1224, 0.8703, 0.3859], ["Si", 0.6236, 0.3652, 0.3838], ["Si", 0.6335, 0.879, 0.3918], ["Si", 0.2474, 0.9989, 0.3476], ["Si", 0.2449, 0.4967, 0.3434], ["Si", 0.755, 0.0005, 0.3487], ["Si", 0.7494, 0.4978, 0.3471], ["Ge", 0.9993, 0.2473, 0.3492], ["Ge", 0.9941, 0.741, 0.347], ["Ge", 0.489, 0.2416, 0.3466], ["Ge", 0.5072, 0.7578, 0.347], ["Ge", 0.1264, 0.1236, 0.3035], ["Ge", 0.3736, 0.3764, 0.3035], ["Ge", 0.1264, 0.6236, 0.3035], ["Ge", 0.3736, 0.8764, 0.3035], ["Ge", 0.6264, 0.1236, 0.3035], ["Ge", 0.8736, 0.3764, 0.3035], ["Ge", 0.6264, 0.6236, 0.3035], ["Ge", 0.8736, 0.8764, 0.3035], ["Ge", 0.0014, 0.9986, 0.2592], ["Ge", 0.2486, 0.2514, 0.2592], ["Ge", 0.0014, 0.4986, 0.2592], ["Ge", 0.2486, 0.7514, 0.2592], ["Ge", 0.5014, 0.9986, 0.2592], ["Ge", 0.7486, 0.2514, 0.2592], ["Ge", 0.5014, 0.4986, 0.2592], ["Ge", 0.7486, 0.7514, 0.2592], ["Ge", 0.3736, 0.1236, 0.2158], ["Ge", 0.3736, 0.6236, 0.2158], ["Ge", 0.8736, 0.1236, 0.2158], ["Ge", 0.8736, 0.6236, 0.2158], ["Si", 0.1264, 0.3764, 0.2158], ["Si", 0.1264, 0.8764, 0.2158], ["Si", 0.6264, 0.3764, 0.2158], ["Si", 0.6264, 0.8764, 0.2158], ["Si", 0.2486, 0.9986, 0.1734], ["Si", 0.2486, 0.4986, 0.1734], ["Si", 0.7486, 0.9986, 0.1734], ["Si", 0.7486, 0.4986, 0.1734], ["Ge", 0.0014, 0.2514, 0.1734], ["Ge", 0.0014, 0.7514, 0.1734], ["Ge", 0.5014, 0.2514, 0.1734], ["Ge", 0.5014, 0.7514, 0.1734], ["Ge", 0.1264, 0.1236, 0.1301], ["Ge", 0.3736, 0.3764, 0.1301], ["Ge", 0.1264, 0.6236, 0.1301], ["Ge", 0.3736, 0.8764, 0.1301], ["Ge", 0.6264, 0.1236, 0.1301], ["Ge", 0.8736, 0.3764, 0.1301], ["Ge", 0.6264, 0.6236, 0.1301], ["Ge", 0.8736, 0.8764, 0.1301], ["Ge", 0.0058, 0.9946, 0.0839], ["Ge", 0.2498, 0.2468, 0.0859], ["Ge", 0.997, 0.5034, 0.0891], ["Ge", 0.2489, 0.753, 0.0862], ["Ge", 0.4982, 0.0054, 0.0836], ["Ge", 0.7455, 0.252, 0.0852], ["Ge", 0.5033, 0.503, 0.0868], ["Ge", 0.7489, 0.7536, 0.0831], ["Ge", 0.371, 0.1304, 0.0364], ["Ge", 0.3776, 0.629, 0.0446], ["Ge", 0.8788, 0.128, 0.0434], ["Ge", 0.8799, 0.6201, 0.0413], ["Si", 0.126, 0.3838, 0.0501], ["Si", 0.1328, 0.8688, 0.038], ["Si", 0.6269, 0.3868, 0.0422], ["Si", 0.6253, 0.8855, 0.0398], ["Si", 0.2751, 0.9736, 0.9968], ["Si", 0.2479, 0.5008, 0.0088], ["Si", 0.7702, 0.9953, 0.0016], ["Si", 0.7763, 0.478, 0.0001], ["Ge", 0.9902, 0.2828, 0.0059], ["Ge", 0.0449, 0.6983, 0.9966], ["Ge", 0.4647, 0.3093, 0.9992], ["Ge", 0.4833, 0.7673, 0.9986], ["Al", 0.8846, 0.7808, 0.7107], ["Al", 0.3175, 0.565, 0.8482], ["Al", 0.166, 0.275, 0.6982], ["Al", 0.3872, 0.74, 0.771], ["O", 0.511, 0.7911, 0.6727], ["O", 0.522, 0.2109, 0.8686], ["Al", 0.6422, 0.311, 0.6541], ["O", 0.7242, 0.548, 0.9612], ["O", 0.6237, 0.5558, 0.598], ["O", 0.9574, 0.5565, 0.8275], ["O", 0.9294, 0.2932, 0.5328], ["O", 0.1365, 0.2832, 0.7551], ["Al", 0.7629, 0.5878, 0.5746], ["Al", 0.6194, 0.0819, 0.5138], ["O", 0.6851, 0.2443, 0.5284], ["O", 0.0081, 0.2585, 0.6967], ["O", 0.5758, 0.3636, 0.757], ["O", 0.4031, 0.06, 0.7412], ["O", 0.0112, 0.5138, 0.6754], ["O", 0.5035, 0.9928, 0.4864], ["Al", 0.6837, 0.8908, 0.5714], ["O", 0.8841, 0.5396, 0.6017], ["O", 0.2704, 0.1606, 0.6809], ["O", 0.7149, 0.9947, 0.795], ["Al", 0.2563, 0.055, 0.6368], ["Al", 0.354, 0.6896, 0.5149], ["Al", 0.1555, 0.731, 0.8735], ["Al", 0.3607, 0.1313, 0.5452], ["O", 0.4142, 0.0167, 0.6496], ["Al", 0.199, 0.9931, 0.9038], ["Al", 0.4467, 0.9614, 0.7773], ["O", 0.0854, 0.9311, 0.4822], ["O", 0.8959, 0.9398, 0.9053], ["Al", 0.4591, 0.3153, 0.9031], ["O", 0.0571, 0.7669, 0.8305], ["O", 0.7833, 0.4052, 0.6648], ["Al", 0.3946, 0.13, 0.8529], ["O", 0.516, 0.1268, 0.5541], ["Ge", 0.8705, 0.5429, 0.6549], ["O", 0.5169, 0.8298, 0.7599], ["O", 0.7517, 0.4218, 0.8185], ["Ge", 0.0233, 0.6565, 0.7918], ["O", 0.5405, 0.4327, 0.5276], ["O", 0.6858, 0.6757, 0.4745], ["O", 0.6928, 0.9713, 0.6193], ["Al", 0.7097, 0.3321, 0.7776], ["Al", 0.2158, 0.8955, 0.5072], ["O", 0.3022, 0.5386, 0.5183], ["O", 0.1619, 0.2538, 0.4805], ["O", 0.8571, 0.8835, 0.9907], ["O", 0.74, 0.0676, 0.9595], ["O", 0.8674, 0.1871, 0.8845], ["Al", 0.8591, 0.2874, 0.6908], ["Al", 0.9793, 0.254, 0.7592], ["O", 0.3377, 0.9896, 0.8764], ["O", 0.5275, 0.3092, 0.9497], ["O", 0.6366, 0.1392, 0.4549], ["Al", 0.0291, 0.4748, 0.8693], ["Al", 0.7006, 0.8559, 0.8721], ["O", 0.7357, 0.7761, 0.9189], ["O", 0.2394, 0.6047, 0.6765], ["Al", 0.7976, 0.0674, 0.9103], ["O", 0.0517, 0.7854, 0.6975], ["O", 0.3433, 0.8631, 0.8032], ["O", 0.2539, 0.4475, 0.8149], ["O", 0.2807, 0.0146, 0.5283], ["O", 0.1209, 0.3493, 0.8812], ["O", 0.7566, 0.185, 0.6676], ["Al", 0.8726, 0.8231, 0.9422], ["Al", 0.9668, 0.8809, 0.8576], ["O", 0.1274, 0.6417, 0.4471], ["Al", 0.4837, 0.3656, 0.7156], ["O", 0.382, 0.2823, 0.5285], ["O", 0.5363, 0.4405, 0.6718], ["O", 0.3047, 0.2283, 0.8208], ["O", 0.1557, 0.6405, 0.7656], ["Ge", 0.1775, 0.7546, 0.5978], ["O", 0.2181, 0.0299, 0.9549], ["O", 0.3346, 0.352, 0.7296], ["Al", 0.6385, 0.0954, 0.8321], ["O", 0.5725, 0.3266, 0.6059], ["O", 0.0716, 0.2469, 0.9616], ["Al", 0.2453, 0.3056, 0.6025], ["Al", 0.1728, 0.6973, 0.7146], ["O", 0.5306, 0.8522, 0.591], ["Al", 0.649, 0.6438, 0.9296], ["O", 0.1835, 0.3592, 0.6498], ["Al", 0.2669, 0.344, 0.858], ["O", 0.7895, 0.3541, 0.4607], ["O", 0.3692, 0.3703, 0.4481], ["O", 0.718, 0.9783, 0.5308], ["O", 0.6227, 0.9779, 0.6915], ["Al", 0.2449, 0.4973, 0.5655], ["O", 0.9663, 0.268, 0.8179], ["O", 0.3235, 0.7475, 0.7222], ["O", 0.3129, 0.7241, 0.8696], ["O", 0.2371, 0.7705, 0.5463], ["O", 0.9291, 0.1092, 0.7506], ["O", 0.9083, 0.8698, 0.7648], ["O", 0.0371, 0.8043, 0.6085], ["O", 0.3857, 0.443, 0.8778], ["Al", 0.0255, 0.8907, 0.6547], ["Al", 0.9956, 0.1519, 0.8534], ["O", 0.4923, 0.0432, 0.8197], ["O", 0.8364, 0.3225, 0.7446], ["O", 0.7317, 0.7842, 0.7337], ["O", 0.1562, 0.3675, 0.5608], ["Ge", 0.4207, 0.1149, 0.6929], ["O", 0.3114, 0.2386, 0.9011], ["O", 0.277, 0.8122, 0.6339], ["O", 0.1124, 0.8716, 0.8906], ["O", 0.5238, 0.2279, 0.6875], ["Al", 0.7577, 0.0227, 0.6651], ["O", 0.9045, 0.6628, 0.758], ["Al", 0.2694, 0.33, 0.7779], ["O", 0.9632, 0.016, 0.8287], ["Ge", 0.7964, 0.3502, 0.5153], ["O", 0.4987, 0.6733, 0.5339], ["Al", 0.1435, 0.5135, 0.649], ["O", 0.4327, 0.6284, 0.8101], ["O", 0.9885, 0.721, 0.945], ["O", 0.7546, 0.5031, 0.5272], ["O", 0.6489, 0.584, 0.8778], ["O", 0.8731, 0.3777, 0.9865], ["O", 0.1578, 0.5874, 0.982], ["O", 0.7068, 0.6489, 0.8077], ["O", 0.3519, 0.4233, 0.5976], ["O", 0.8773, 0.439, 0.8809], ["O", 0.5195, 0.6993, 0.9512], ["Al", 0.79, 0.5466, 0.8451], ["Al", 0.1571, 0.237, 0.9195], ["Al", 0.0681, 0.3387, 0.5139], ["O", 0.0242, 0.4648, 0.486], ["Al", 0.4974, 0.4776, 0.6192], ["O", 0.3041, 0.7881, 0.4743], ["O", 0.1652, 0.5911, 0.599], ["O", 0.6844, 0.0123, 0.877], ["Al", 0.3964, 0.853, 0.8551], ["Al", 0.5472, 0.2884, 0.5533], ["O", 0.7154, 0.7365, 0.57], ["Ge", 0.8656, 0.0086, 0.7822], ["Al", 0.6051, 0.5723, 0.5049], ["Al", 0.7932, 0.7622, 0.7836], ["O", 0.826, 0.6776, 0.6733], ["O", 0.115, 0.1162, 0.8859], ["Al", 0.5455, 0.9221, 0.6399], ["O", 0.8799, 0.9244, 0.676], ["O", 0.4317, 0.6295, 0.6207], ["O", 0.8248, 0.814, 0.8402], ["O", 0.1169, 0.0087, 0.6456], ["Al", 0.5483, 0.6956, 0.5866], ["O", 0.3343, 0.4044, 0.9848], ["O", 0.2841, 0.1578, 0.5957], ["O", 0.3739, 0.8763, 0.9817], ["O", 0.7253, 0.2154, 0.8167], ["Al", 0.3696, 0.7119, 0.6632], ["Al", 0.5741, 0.6552, 0.8351], ["O", 0.8707, 0.8488, 0.455], ["Al", 0.4044, 0.4195, 0.5008], ["O", 0.5523, 0.8046, 0.856], ["Al", 0.8282, 0.3094, 0.8483], ["Al", 0.6017, 0.8361, 0.7143], ["O", 0.4852, 0.546, 0.4677], ["O", 0.1533, 0.5761, 0.8734]]}, "definitions": "The barrier for holes is the channel's valence edge less the insulator's, and that for electrons is the insulator's conduction edge less the channel's. By our own rule, the glass's valence edge passes over one filled level for every 20 anions, which in oxides usually puts it 0.2 to 0.7 eV under the highest, and with nitrogen can put it further. Its conduction edge passes over up to as many empty levels that are spread over fewer than ten atoms.", "run_times": ["r²SCAN and HSE06 on the channel's crystal in our DFT code (8 atoms): 227 s on 16 vCPUs (AMD EPYC).", "melt, quench and vibrations of the glass with PET-MAD, 6 runs (125 atoms): 2,701 to 3,593 s each on 4 vCPUs (AMD EPYC).", "r²SCAN relaxation of the glass in our DFT code, 6 runs (125 atoms): 142 to 636 s each on 16 vCPUs (AMD EPYC, Intel Xeon).", "levels of the glass in our DFT code, once with HSE06 and twice with dielectric-dependent PBE0, 6 runs (125 atoms): 190 to 408 s each on 16 vCPUs (AMD EPYC, Intel Xeon).", "melt and quench of the insulator on the channel with PET-MAD, 10 runs (252 atoms): 618 to 1,650 s each on 16 vCPUs (AMD EPYC, Intel Xeon).", "r²SCAN relaxation of the stack in our DFT code, 10 runs (252 atoms): 193 to 648 s each on 16 vCPUs (AMD EPYC, Intel Xeon)."]}